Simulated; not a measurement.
{"formula": "BaAgScF6", "space_group": "P-31c", "property": "Seebeck coefficient against doping and temperature", "of": {"carriers": "electrons"}, "method": {"name": "Boltzmann equation at a constant relaxation time, on HSE06's bands with spin–orbit coupling, as our own script fitted them to its levels and r²SCAN's", "program": "The DFT code and BoltzTraP2 26.3.1", "known_error": "In our only tests with gaps over 1 eV in r²SCAN, on three oxides and TiCoSb, whose gaps reach 2.2 eV, it fell short of all 14 measured coefficients, typically by a third. Our checks add no k-points between the lines that a note describes, so a value can occasionally be off by several times what they show, above all where many bands cross near an edge, as in a supercell."}, "notes": ["Each mass is that of one parabolic band with as many electrons and the same conductivity or Seebeck coefficient.", "The values without an axis are for grains of all orientations side by side.", "While one sign of carrier conducts, the coefficient depends on how the relaxation time changes with energy, and not on its length. The second set of values has scattering in proportion to the density of states, which in doped crystals missed measurements by more, nearly always falling short, and sometimes had the wrong sign.", "The highest power factor is sought among the dopings of 10¹⁷ to 10²¹ per cm³ that give the coefficient the carriers' own sign, and leave the Fermi level within 0.5 eV of the gap.", "Doping only moves the Fermi level in the static crystal's bands, which is crude at 10²¹ per cm³. Phonon drag and polarons are left out, and whether the crystal can be so doped or so heated isn't calculated.", "The remaining notes are on the crystal's structure and ground state.", "r²SCAN puts Cu's and Ag's filled d levels too high, so such a compound's gap is typically 1 to 2 eV too narrow, and can close."], "caution": "Some of these results are doubtful; see the notes after them.", "values": {"net_doping_per_cm3": [1e+18, 1e+19, 1e+20, 1e+21], "seebeck_coefficient_microvolt_per_K": {"300 K": [-434, -241, -84, null], "600 K": [-524, -328, -147, null], "900 K": [-577, -380, -192, null]}, "seebeck_coefficient_with_scattering_by_density_of_states_microvolt_per_K": {"300 K": [-390, -200, -57, null], "600 K": [-477, -282, -109, null], "900 K": [-528, -332, -148, null]}, "seebeck_coefficient_by_axis_microvolt_per_K": {"a": {"300 K": [-434, -241, -84, null], "600 K": [-524, -328, -147, null], "900 K": [-578, -380, -192, null]}, "c": {"300 K": [-434, -241, -84, null], "600 K": [-524, -327, -146, null], "900 K": [-576, -378, -189, null]}}, "conductivity_over_relaxation_time_1e18_per_ohm_m_s": {"300 K": [0.044, 0.44, 4.3, null], "600 K": [0.043, 0.43, 4.2, null], "900 K": [0.042, 0.42, 4.1, null]}, "conductivity_over_relaxation_time_by_axis_1e18_per_ohm_m_s": {"a": {"300 K": [0.045, 0.45, 4.4, null], "600 K": [0.044, 0.44, 4.3, null], "900 K": [0.043, 0.43, 4.2, null]}, "c": {"300 K": [0.041, 0.41, 4.0, null], "600 K": [0.04, 0.4, 3.9, null], "900 K": [0.039, 0.39, 3.8, null]}}, "fermi_level_above_the_conduction_band_bottom_eV": {"300 K": [-0.06, 0.0, 0.12, null], "600 K": [-0.18, -0.06, 0.1, null], "900 K": [-0.33, -0.14, 0.07, null]}, "conductivity_mass_in_electron_masses": {"300 K": [0.64, 0.64, 0.66, null], "600 K": [0.66, 0.66, 0.67, null], "900 K": [0.67, 0.67, 0.69, null]}, "seebeck_mass_in_electron_masses": {"300 K": [0.63, 0.63, 0.64, null], "600 K": [0.63, 0.63, 0.64, null], "900 K": [0.64, 0.64, 0.64, null]}, "highest_power_factor_over_relaxation_time_1e10_W_per_m_K2_s": {"300 K": 3.3, "600 K": 9.1, "900 K": 16}, "doping_at_that_power_factor_per_cm3": {"300 K": 4e+19, "600 K": 1e+20, "900 K": 2e+20}, "seebeck_coefficient_at_that_power_factor_microvolt_per_K": {"300 K": -135, "600 K": -134, "900 K": -139}, "gap_of_these_bands_eV": 5.14}, "structure": {"cell": {"a": 5.916, "c": 10.698}, "sites": [["Ag", "2c", "1/3", "2/3", 0.25], ["Ba", "2b", 0, 0, 0], ["Sc", "2d", "2/3", "1/3", 0.25], ["F", "12i", 0.0542, 0.3837, 0.6423]], "relaxed_in": "r²SCAN", "starting_structure": "a calculated one from the Alexandria database"}, "ground_state": {"method": "r²SCAN", "program": "dft", "energy_above_hull_meV_per_atom": 68, "magnetic_order": "none"}, "notes_on_the_results": {"notes": ["The bands are r²SCAN's, corrected by a fit to HSE06's own levels at 36 k-points. Near the edges the fit misses a point that is left out of it by about 2 meV, on average.", "The bands have a gap of 5.14 eV, against a gap of 3.61 eV in r²SCAN with spin–orbit coupling.", "Within 0.3 eV of their bottom, the conduction bands have minima at Γ (one valley).", "The sums count the calculated bands' states within 1.2 eV of the band edges, with BoltzTraP2's limit on the Fermi function's argument (fd._FD_XMAX) set to 60. For the second set, our script finds the mean squared velocity at each energy in bins of 0.005 meV, on up to eight randomly shifted k-meshes.", "BoltzTraP2 interpolated the bands from 228 k-points that symmetry leaves distinct, and misses further points near the edges by about 1 meV. The crystal's lattice planes lie up to 10.7 Å apart, so each k-point near a band edge was put on a line of 16 across the zone, at right angles to those planes. As a check, the sums were repeated with lines of half as many, and with a Fourier series that is smoother from one line to the next, each time with other random shifts. That changes the given tables of Seebeck coefficients and conductivities by 3% or less, with a coefficient's size taken as at least 86 μV/K and at most 500.", "A null Seebeck coefficient at one doping is where the Fermi level would lie over 0.5 eV beyond the gap, which wasn't calculated."]}, "run_times": {"this_property": ["r²SCAN+SOC single point with band energies, 3 runs (18 atoms, 48 k-points): from 18 s (bands at 6 k-points) to 32 s (bands at 24 k-points) on 16 vCPUs (Intel Xeon), summing to 79 s.", "Gaussian-process model of a hybrid's correction to the bands, 3 runs: 1 s each on 4 vCPUs (Intel Xeon), summing to 3 s.", "HSE06+SOC single point with band energies, 4 runs (18 atoms, 18 k-points, light settings): from 1.9 min (bands at 6 k-points) to 4.0 min (bands at 9 k-points) on 32 vCPUs (Intel Xeon), summing to 12 min.", "r²SCAN+SOC single point with band energies, 3 runs (18 atoms, 48 k-points): from 38 s (bands at 65 k-points) to 4.8 min (bands at 66 k-points) on 16 vCPUs (Intel Xeon), summing to 7.3 min.", "BoltzTraP2, band interpolation and Boltzmann transport, 3 runs (18 atoms, 12 bands): from 23 s (116 irreducible k-points) to 25 s (228 irreducible k-points) on 4 vCPUs (AMD EPYC), summing to 72 s.", "BoltzTraP2, band interpolation and search for valleys (18 atoms, 12 bands, 37 irreducible k-points): 3 s on 4 vCPUs (AMD EPYC).", "Together these used 8.6 vCPU-hours."]}}